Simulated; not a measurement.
{"material": "amorphous SiO₂/largely crystalline HfO₂ with an oxide layer of Ho", "family": "dipole layers between amorphous silica and largely crystalline hafnia", "design": {"dopant": "Ho", "codopant": null, "share": 50}, "added_cations_1e14_per_cm2": {"Ho": 7.26}, "method": "Learned potentials made this structure. NEP89 quenched the two films, and PET-MAD relaxed them, and then, with every mass set to 25 u, melted the middle of the stack at 5000 K, held it at 3200 K for 4.5 ps, cooled it to 1400 K in 9 ps and then to 100 K, and relaxed it. r²SCAN in our DFT code at 500 eV (PAW, Γ point, dipole correction) then relaxed it for up to 12 steps, towards 0.12 eV/Å. Atoms tagged 0 stayed where the potentials put them, and those tagged 2 moved as one body. The undoped stacks' and crystalline oxides' values were calculated beforehand in our DFT code, with the same PAW files. A threshold shift is the vacuum step of a blank, which is the same stack with a layer of HfO₂, less this stack's. The learned potential is poor for open 4f shells, so it melted Y in place of Ho, and only the DFT relaxation tells the two apart. There Ho is trivalent, with its 4f electrons held in the core, so their levels are left out of the gap.", "check_against_measurements": "This method missed its check: for six elements, differences between mean shifts were 0.32 V off, where 0.25 was allowed and predicting no change gives 0.44. That supports a large change's direction, and not its size. The other quantities are unchecked. No measured shift was compared for Ho.", "limits": "There is no silicon channel, gate metal or fixed charge, and the layer was put at the interface by hand. The potentials have no explicit long-range electrostatics. PET-MAD's energies favour large dipoles more than r²SCAN's do, so it probably exaggerates differences between layers. The slab's free faces can set its gap. The melt's height is fixed by an assumed volume for each oxide, which the added thickness mostly repeats.", "note": "This is one small glass. Its step scatters from glass to glass by 0.6 to 1.2 V, depending on the layer, so only the mean of many is a prediction. A state's shares are as our DFT code divides it among the atoms, and another division would give other shares.", "caution": "Some of these results are doubtful; see the notes after them.", "zero_of_the_shifts": "The blank only adds HfO₂ to HfO₂, which should shift nothing, yet its vacuum step lies 0.26 ± 0.05 V from that of the stack with no layer, for an unknown cause. So the zero of these shifts is unsure by about that much, and those from the blank were mostly more negative than the measured ones.", "threshold_shift_of_all_cells_V": {"mean": -0.288, "standard_error": 0.065, "cells": 128, "mean_from_the_stack_with_no_layer": -0.023}, "r2SCAN": {"vacuum_step_hafnia_less_silica_eV": -2.581, "slab_gap_eV": 3.272, "highest_filled_state_shares": {"Si": 0.02, "O": 0.93, "Hf": 0.01, "Ho": 0.03}, "lowest_empty_state_shares": {"Si": 0.0, "O": 0.39, "Hf": 0.61, "Ho": 0.0}, "threshold_shift_V": 0.664, "largest_force_left_eV_per_angstrom": 0.091, "dopants": {"Ho": {"effective_coordination_number": 5.37, "oxygen_bond_angstrom": 2.248, "share_of_its_oxygens_on_Si": 0.4, "share_of_its_oxygens_on_Hf": 0.6}}, "Si_O_Si_bridges": 42, "oxygens_on_one_Si": 12, "O_O_bonds": 0}, "structure_from_the_learned_potentials": {"cell_angstrom": [10.5, 10.5, 29.0], "elements": "Si Si O O Si O Si O O O O O Si O O O Si O O O O Si O O Si O O O O O Si O O O O O O Si O O Si O O O Si O O O O O O Si O Si O O O Si O Si Si O Si Si Si Si Si O Si O Si O O O O Hf O Hf O O Hf O O Hf Hf Hf O Hf Hf O Hf O O O O O O O O Hf Hf O O O Hf Hf O Hf O O O O O Hf O O Hf Hf O O O Hf O O O O O Hf O O O Hf Hf O O O O Hf Hf Hf O O O O Ho O O Ho O O Ho O Ho O O O Ho O O O Ho O Ho Ho", "tags": "11101100101010010100111100111001100011101110011100100000011110100000011022212222111112112111122221212221221222112112221111211121112221221121212111111111111111111111", "positions_angstrom": [[10.125, 5.34, 12.004], [0.367, 2.395, 13.091], [9.625, 7.807, 9.76], [8.092, 8.083, 7.633], [0.04, 2.069, 8.68], [10.109, 6.046, 13.46], [3.524, 4.917, 7.659], [3.116, 3.634, 6.714], [1.774, 8.686, 9.939], [4.098, 6.416, 5.167], [4.186, 3.069, 11.195], [0.769, 2.7, 5.738], [0.481, 7.905, 10.667], [2.774, 8.664, 6.137], [2.64, 6.227, 7.3], [7.71, 1.744, 9.511], [5.498, 5.743, 5.799], [10.076, 2.247, 10.225], [1.29, 6.825, 5.211], [4.812, 10.078, 5.731], [4.318, 8.244, 9.844], [4.612, 4.491, 10.478], [0.115, 3.799, 12.292], [3.404, 0.29, 10.648], [6.309, 0.128, 5.925], [5.06, 5.32, 7.306], [5.428, 8.459, 12.11], [4.429, 5.932, 11.238], [3.583, 4.546, 9.213], [6.863, 2.955, 7.368], [2.055, 2.389, 6.694], [5.221, 1.71, 9.297], [1.283, 9.828, 13.959], [10.346, 6.828, 7.552], [1.585, 2.335, 8.252], [8.13, 5.674, 8.646], [0.103, 8.8, 11.944], [9.017, 0.936, 10.019], [5.352, 0.918, 12.106], [6.619, 6.899, 5.743], [10.425, 9.968, 13.057], [9.924, 0.521, 8.654], [6.676, 6.945, 10.412], [3.594, 10.123, 8.166], [2.75, 7.057, 5.906], [10.043, 2.322, 14.524], [6.238, 4.406, 10.158], [8.478, 10.371, 11.046], [6.418, 1.572, 5.166], [9.166, 7.465, 5.311], [0.015, 0.965, 12.371], [3.431, 10.082, 6.56], [10.021, 4.987, 5.801], [7.791, 7.989, 6.026], [2.642, 0.963, 6.196], [6.151, 4.342, 5.192], [6.517, 0.387, 7.51], [5.205, 8.015, 14.712], [0.649, 6.314, 11.118], [3.232, 9.437, 9.634], [4.603, 1.516, 10.783], [9.66, 3.036, 7.721], [7.439, 5.52, 10.151], [9.029, 7.041, 8.472], [10.364, 6.546, 5.941], [6.956, 3.012, 5.735], [6.589, 1.735, 8.396], [8.534, 3.008, 5.339], [9.867, 3.431, 6.146], [1.944, 2.229, 13.527], [5.183, 7.384, 10.961], [7.341, 9.453, 5.473], [6.022, 7.455, 23.828], [8.414, 9.204, 21.821], [3.214, 0.454, 23.775], [5.534, 4.03, 18.239], [5.693, 2.205, 22.017], [9.831, 0.451, 22.306], [6.022, 0.455, 23.828], [3.165, 9.205, 21.819], [0.103, 7.533, 18.215], [9.401, 2.225, 18.023], [1.957, 3.883, 19.909], [3.057, 2.185, 19.65], [10.034, 5.856, 15.396], [7.166, 9.204, 23.406], [0.659, 7.449, 16.296], [8.337, 2.235, 19.761], [4.58, 7.454, 22.301], [4.217, 5.601, 18.12], [3.084, 9.419, 19.717], [8.471, 7.171, 15.816], [6.791, 9.062, 18.021], [5.693, 5.704, 22.016], [3.164, 2.206, 21.819], [0.772, 0.451, 23.831], [3.164, 5.708, 21.819], [4.574, 2.166, 18.174], [8.462, 3.955, 23.78], [8.129, 5.759, 19.633], [1.918, 5.702, 23.406], [6.022, 3.956, 23.83], [0.443, 9.203, 22.018], [4.231, 9.38, 18.031], [7.167, 5.704, 23.406], [1.917, 2.202, 23.406], [0.479, 0.292, 16.482], [7.167, 2.203, 23.407], [0.772, 3.952, 23.834], [3.213, 3.954, 23.774], [6.723, 5.86, 18.052], [4.073, 7.51, 20.031], [8.414, 2.205, 21.822], [5.467, 7.488, 18.332], [1.643, 2.14, 18.062], [3.214, 7.455, 23.777], [9.83, 7.452, 22.306], [4.581, 3.955, 22.302], [4.369, 0.444, 20.154], [9.511, 3.987, 20.191], [7.092, 3.81, 19.501], [3.078, 5.554, 19.771], [0.442, 5.702, 22.019], [6.34, 3.64, 16.496], [1.52, 9.09, 18.401], [9.502, 7.522, 20.107], [0.442, 2.203, 22.021], [5.702, 0.404, 17.962], [4.43, 3.916, 20.164], [1.455, 6.275, 18.948], [0.774, 7.452, 23.831], [1.919, 9.201, 23.405], [9.83, 3.952, 22.307], [9.433, 5.812, 18.092], [8.463, 7.455, 23.781], [8.463, 0.453, 23.779], [6.936, 7.474, 19.942], [8.086, 9.199, 19.673], [4.582, 0.456, 22.303], [0.371, 0.469, 18.452], [5.692, 9.205, 22.015], [9.538, 0.463, 20.146], [8.414, 5.706, 21.821], [5.322, 7.53, 16.337], [6.978, 9.862, 12.508], [8.65, 5.277, 11.236], [9.386, 9.288, 18.1], [0.418, 4.119, 18.4], [3.151, 0.706, 15.518], [0.71, 4.359, 16.245], [6.768, 5.744, 15.668], [7.035, 0.658, 19.476], [1.506, 2.159, 15.755], [8.526, 4.556, 15.285], [6.376, 9.192, 14.59], [5.653, 6.611, 14.07], [3.267, 0.311, 13.441], [9.007, 9.817, 13.871], [3.751, 8.712, 14.496], [7.034, 0.794, 16.543], [8.18, 9.286, 15.902], [1.829, 0.528, 19.955], [8.326, 2.567, 15.987], [2.111, 9.247, 15.958]]}, "structure_after_r2SCAN": {"cell_angstrom": [10.5, 10.5, 29.0], "elements": "Si Si O O Si O Si O O O O O Si O O O Si O O O O Si O O Si O O O O O Si O O O O O O Si O O Si O O O Si O O O O O O Si O Si O O O Si O Si Si O Si Si Si Si Si O Si O Si O O O O Hf O Hf O O Hf O O Hf Hf Hf O Hf Hf O Hf O O O O O O O O Hf Hf O O O Hf Hf O Hf O O O O O Hf O O Hf Hf O O O Hf O O O O O Hf O O O Hf Hf O O O O Hf Hf Hf O O O O Ho O O Ho O O Ho O Ho O O O Ho O O O Ho O Ho Ho", "tags": "11101100101010010100111100111001100011101110011100100000011110100000011022212222111112112111122221212221221222112112221111211121112221221121212111111111111111111111", "positions_angstrom": [[10.223, 5.393, 11.898], [0.533, 2.479, 12.969], [9.626, 7.842, 9.748], [8.092, 8.083, 7.633], [0.044, 2.075, 8.666], [10.25, 6.137, 13.338], [3.524, 4.917, 7.659], [3.116, 3.634, 6.714], [1.794, 8.732, 9.874], [4.098, 6.416, 5.167], [4.211, 3.1, 11.201], [0.769, 2.7, 5.738], [0.517, 7.948, 10.602], [2.774, 8.664, 6.137], [2.64, 6.227, 7.3], [7.671, 1.667, 9.545], [5.498, 5.743, 5.799], [10.04, 2.266, 10.197], [1.29, 6.825, 5.211], [4.812, 10.078, 5.731], [4.348, 8.278, 9.867], [4.634, 4.528, 10.481], [0.273, 3.872, 12.16], [3.439, 0.32, 10.648], [6.309, 0.128, 5.925], [5.06, 5.32, 7.306], [5.527, 8.518, 12.088], [4.47, 5.97, 11.252], [3.599, 4.574, 9.224], [6.863, 2.955, 7.368], [2.055, 2.389, 6.694], [5.196, 1.767, 9.253], [1.44, 9.932, 13.876], [10.346, 6.828, 7.552], [1.585, 2.335, 8.252], [8.13, 5.674, 8.646], [0.213, 8.827, 11.917], [9.04, 0.923, 9.981], [5.422, 0.969, 12.047], [6.619, 6.899, 5.743], [10.568, 10.047, 12.977], [9.938, 0.525, 8.621], [6.713, 6.958, 10.413], [3.594, 10.123, 8.166], [2.75, 7.057, 5.906], [10.236, 2.485, 14.418], [6.265, 4.418, 10.187], [8.609, 10.353, 11.05], [6.418, 1.572, 5.166], [9.166, 7.465, 5.311], [0.176, 1.036, 12.292], [3.431, 10.082, 6.56], [10.021, 4.987, 5.801], [7.791, 7.989, 6.026], [2.642, 0.963, 6.196], [6.151, 4.342, 5.192], [6.517, 0.387, 7.51], [5.346, 8.181, 14.627], [0.725, 6.35, 10.99], [3.258, 9.461, 9.629], [4.62, 1.563, 10.744], [9.66, 3.036, 7.721], [7.468, 5.529, 10.155], [9.029, 7.041, 8.472], [10.364, 6.546, 5.941], [6.956, 3.012, 5.735], [6.589, 1.735, 8.396], [8.534, 3.008, 5.339], [9.867, 3.431, 6.146], [2.108, 2.315, 13.403], [5.232, 7.418, 10.962], [7.341, 9.453, 5.473], [6.201, 7.775, 23.695], [8.594, 9.524, 21.688], [3.394, 0.774, 23.643], [5.731, 4.316, 18.158], [5.872, 2.525, 21.884], [10.011, 0.771, 22.173], [6.201, 0.775, 23.696], [3.344, 9.526, 21.686], [0.278, 7.809, 18.07], [9.595, 2.516, 17.889], [2.146, 4.177, 19.766], [3.244, 2.483, 19.508], [10.195, 6.071, 15.272], [7.345, 9.524, 23.273], [0.815, 7.705, 16.163], [8.535, 2.542, 19.628], [4.759, 7.775, 22.169], [4.407, 5.876, 18.002], [3.282, 9.723, 19.58], [8.625, 7.386, 15.709], [6.972, 9.357, 17.893], [5.872, 6.024, 21.883], [3.343, 2.526, 21.686], [0.952, 0.771, 23.699], [3.343, 6.028, 21.686], [4.774, 2.451, 18.061], [8.642, 4.276, 23.647], [8.329, 6.052, 19.504], [2.097, 6.022, 23.274], [6.201, 4.276, 23.697], [0.622, 9.523, 21.886], [4.42, 9.68, 17.905], [7.346, 6.024, 23.274], [2.097, 2.522, 23.273], [0.704, 0.562, 16.363], [7.346, 2.524, 23.274], [0.951, 4.273, 23.701], [3.392, 4.274, 23.642], [6.912, 6.139, 17.959], [4.256, 7.812, 19.912], [8.593, 2.526, 21.689], [5.659, 7.779, 18.225], [1.838, 2.436, 17.921], [3.393, 7.775, 23.645], [10.009, 7.772, 22.174], [4.76, 4.276, 22.169], [4.55, 0.747, 20.041], [9.718, 4.29, 20.056], [7.284, 4.11, 19.428], [3.251, 5.856, 19.631], [0.621, 6.022, 21.887], [6.595, 3.869, 16.469], [1.697, 9.356, 18.289], [9.698, 7.836, 19.972], [0.621, 2.523, 21.888], [5.894, 0.696, 17.769], [4.613, 4.224, 20.048], [1.634, 6.537, 18.777], [0.953, 7.772, 23.698], [2.098, 9.521, 23.272], [10.009, 4.272, 22.174], [9.615, 6.081, 17.962], [8.642, 7.775, 23.648], [8.643, 0.773, 23.646], [7.141, 7.785, 19.82], [8.278, 9.516, 19.524], [4.761, 0.776, 22.17], [0.567, 0.759, 18.316], [5.872, 9.525, 21.883], [9.73, 0.768, 20.017], [8.593, 6.026, 21.688], [5.503, 7.766, 16.26], [7.04, 9.957, 12.424], [8.704, 5.303, 11.224], [9.565, 9.583, 17.947], [0.611, 4.396, 18.259], [3.325, 0.908, 15.42], [0.865, 4.576, 16.111], [6.957, 5.956, 15.608], [7.238, 0.987, 19.281], [1.71, 2.391, 15.614], [8.696, 4.774, 15.178], [6.526, 9.346, 14.495], [5.755, 6.74, 14.044], [3.409, 0.424, 13.362], [9.161, 9.943, 13.81], [3.899, 8.896, 14.436], [7.222, 1.038, 16.352], [8.316, 9.499, 15.778], [2.02, 0.827, 19.812], [8.555, 2.791, 15.856], [2.278, 9.474, 15.869]]}, "notes_on_the_results": {"known_limit": "Where our DFT code holds a lanthanide's 4f shell in the core, it uses pslibrary's PAW files with an added f projector. That projector was set by agreement with VASP, so a repeat in VASP isn't wholly independent. "}, "run_times": ["melt and quench of 2 cells with the learned potential PET-MAD, 64 runs (164 atoms): 2,412 to 5,199 s each on 4 vCPUs (AMD EPYC, Intel Xeon).", "r²SCAN relaxation in our DFT code, 128 runs (164 atoms): 117 to 1,041 s each on 16 vCPUs (AMD EPYC, Intel Xeon).", "HSE06 single point in our DFT code, 4 runs (164 atoms): 493 to 879 s each on 16 vCPUs (AMD EPYC, Intel Xeon)."]}